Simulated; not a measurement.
{"formula": "Ba3MnGe2O8", "space_group": "P-3m1", "property": "electronic permittivity and Born charges", "method": {"name": "HSE06 perturbation theory, with the ions held, on the structure from r²SCAN+U (U = 1.7 eV on Mn), in its magnetic order and averaged over that order's domains", "program": "dft", "known_error": "In our tests of HSE06 on 15 magnetic insulators, beside four in which it gave no value or didn't finish, the electronic permittivity was typically 6% from the measured one, and no crystal's mean error was much over 10%, except in two compounds of Eu, whose values were 20 and 51% too high."}, "notes": ["The indices and the reflectance, at normal incidence, hold well below the gap and above the vibrations, and the polarisability is by Clausius and Mossotti's relation. A single permittivity is a mean over directions, and the single index and the reflectance follow from the mean electronic permittivity. The principal indices are listed lowest first, and the birefringence is their spread.", "Tensors have x along a and y in the plane of a and b, and a Born tensor is that of the atom at its site's listed position, with a row for each direction of the field. An element's sites are numbered in the structure's order.", "The remaining notes are on the crystal's structure and ground state.", "In our tests on oxides of divalent Mn or Ni, the gap in r²SCAN with a U was mostly too narrow, by up to 1.8 eV.", "r²SCAN+U can choose the wrong magnetic order, or give one to a crystal that really has none."], "caution": "Some of these results are doubtful; see the notes after them.", "structure": {"cell": {"a": 5.784, "c": 7.429}, "sites": [["Ba", "1a", 0, 0, 0], ["Ba", "2d", "1/3", "2/3", 0.3419], ["Mn", "1b", 0, 0, 0.5], ["Ge", "2d", "1/3", "2/3", 0.779], ["O", "2d", "1/3", "2/3", 0.0103], ["O", "6i", 0.1707, 0.8293, 0.6846]], "relaxed_in": "r²SCAN+U (U = 1.7 eV on Mn)", "starting_structure": "a calculated one from the Alexandria database"}, "values": {"electronic_permittivity": 3.48, "refractive_index": 1.87, "principal_refractive_indices": [1.845, 1.845, 1.907], "birefringence": 0.062, "reflectance_below_the_gap": 0.091, "electronic_polarisability_Å3_per_formula_unit": 23.3, "electronic_permittivity_tensor": [[3.4, 0, 0], [0, 3.4, 0], [0, 0, 3.64]], "born_charges_e": [{"site": "Ba1", "mean": 2.73, "tensor": [[2.6, 0, 0], [0, 2.6, 0], [0, 0, 3.0]]}, {"site": "Ba2", "mean": 2.75, "tensor": [[2.62, 0, 0], [0, 2.62, 0], [0, 0, 3.01]]}, {"site": "Mn", "mean": 2.65, "tensor": [[2.64, 0, 0], [0, 2.64, 0], [0, 0, 2.69]]}, {"site": "Ge", "mean": 3.12, "tensor": [[3.05, 0, 0], [0, 3.05, 0], [0, 0, 3.28]]}, {"site": "O1", "mean": -2.07, "tensor": [[-1.55, 0, 0], [0, -1.55, 0], [0, 0, -3.13]]}, {"site": "O2", "mean": -2.16, "tensor": [[-2.42, 0.31, -0.33], [0.31, -2.07, 0.19], [-0.25, 0.14, -2.0]]}]}, "ground_state": {"method": "r²SCAN+U", "program": "dft", "energy_above_hull_meV_per_atom": 4, "magnetic_order": "antiferromagnetic"}, "notes_on_the_results": {"notes": ["Those differ slightly, which adds to the error of any difference between the runs, and can by itself fail a check.", "The field's k-mesh was a little too coarse. So HSE06's response is corrected by half of the change that PBEsol+U shows from that mesh to a converged one, since HSE06's electronic permittivity changed by about that share in our tests. Uncorrected, the mean electronic permittivity is 3.46.", "The structure's stability wasn't tested in HSE06. In r²SCAN+U a vibration at Γ is imaginary, at 48i cm⁻¹."]}, "run_times": {"this_property": ["HSE06 single point (28 atoms, 9 k-points, spin-polarised): 47 s on 16 vCPUs (Intel Xeon).", "HSE06 DFPT permittivity and Born charges with their ground state (28 atoms, 9 k-points, spin-polarised): 18 min on 32 vCPUs (Intel Xeon).", "PBEsol+U single point (28 atoms, 24 k-points, spin-polarised): 26 s on 4 vCPUs (AMD EPYC).", "PBEsol+U single point (28 atoms, 108 k-points, spin-polarised): 12 s on 16 vCPUs (AMD EPYC).", "PBEsol+U single point with band energies, 2 runs (28 atoms, 108 k-points, spin-polarised): 21 s (bands at 75 k-points) and 30 s (bands at 20 k-points) on 16 vCPUs.", "PBEsol+U DFPT permittivity and Born charges with their ground state (28 atoms, 9 k-points, spin-polarised): 1.8 min on 16 vCPUs (Intel Xeon).", "PBEsol+U DFPT permittivity and Born charges with their ground state (28 atoms, 24 k-points, further k-points of its own for the field's response, spin-polarised): 81 s on 16 vCPUs (Intel Xeon).", "Together these used 11 vCPU-hours."]}}